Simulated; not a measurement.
{"material": "amorphous Al₆₅Si₁₆Hf₁₀Zr₉ oxide", "nominal_atomic_percent": {"Al": 24.3, "Hf": 3.74, "O": 62.62, "Si": 5.98, "Zr": 3.36}, "how_its_cells_were_made": "The learned potential PET-MAD-S 1.6 cooled 6 melts of about 99 atoms (starting temperature 3000 to 3500 K) at 67 to 76 K/ps, with its pressure corrected to DFT's, to 45% of their starting temperature, and then to 300 K in a few ps. VASP, in r²SCAN+rVV10 without spin, then relaxed each glass's atoms and volume at 0 K. Springs kept the hot anions from pairing. So fast a quench leaves more disorder than a real glass has, and the composition may really crystallise or unmix.", "cells": 6, "density": {"method": "The volume that VASP's r²SCAN+rVV10 gave after the learned potential's quench.", "known_error": "It was 4% from the measured density (root mean square) in 45 oxide glasses and dense films.", "g_per_cm3": 4.05}, "thermal_conductivity": {"method": "Calculated by the harmonic theory of Allen and Feldman, in r²SCAN+rVV10 without spin, by our plane-wave PAW DFT code. That relaxed each cell's atoms again at its volume, to 0.003 eV/Å, and found its force constants by perturbation theory, at 500 eV and Γ. They were interpolated to 4×4×4 wavevectors, with the long-ranged forces of the Born charges. A mode's diffusivity sums its couplings to the others by the heat flux, and we gave that sum's delta function a Gaussian's standard deviation of 1.5 meV, which is four spacings of the lower half of the modes. The modes have Bose–Einstein statistics, and the structure is frozen at every temperature. Anharmonicity, the long free paths of sound waves, any electrons' heat and a film's interfaces are left out.", "known_error": "It usually reads low, and it failed its check on films. For about 55 bulk oxide glasses at room temperature, it gave a median 0.8 of the measured value, and 0.65 to 1.1 for eight in ten. About a quarter of those were measured as diffusivities, which we multiplied by our own heat capacities. For 19 oxide and nitride films the median was 0.8 too, but that range was 0.5 to 1.6, and it predicted the changes between one laboratory's films no better than assuming none. In–Zn and In–Ga–Zn oxides read 0.45 to 0.75, and no oxide of Hf or Zr could be checked. Other temperatures are nearly unchecked, and the cold values can be much lower still, as Si₃N₄'s was at 100 K.", "numerical_tests": "In tests on three to fourteen oxide cells each, other k-points, a higher cutoff or HSE06 moved the value at 300 K by under 2%. Twice the atoms moved Al₂O₃'s by 2%, and SiO₂'s by −1 ± 8%. VASP's force constants, with our own sum, agreed within 3% in two cells.", "at_300_k_w_per_m_k": 1.09, "its_standard_error_over_the_cells": 0.02, "by_cell_at_300_k_w_per_m_k": {"1": 1.0, "2": 1.13, "3": 1.15, "4": 1.11, "5": 1.05, "6": 1.11}, "thermal_diffusivity_at_300_k_mm2_per_s": 0.46, "by_temperature_w_per_m_k": {"100 K": 0.434, "150 K": 0.672, "200 K": 0.855, "250 K": 0.991, "300 K": 1.09, "400 K": 1.22, "500 K": 1.3, "600 K": 1.34}}, "minimum_thermal_conductivity": {"method": "Cahill and Pohl's formula, for comparison, with the speeds of sound from Voigt's averages of VASP's r²SCAN+rVV10 elastic constants. For those a learned potential proposed how the ions follow a strain.", "known_error": "For about 75 oxides and nitrides, the value at 300 K was a median 1.0 times the measured one, and 0.7 to 1.6 for eight in ten. Such cells' Young's moduli average about a fifth under the measured ones, so the speeds are probably a tenth low.", "longitudinal_and_transverse_speeds_km_per_s": [6.78, 3.67], "at_300_k_w_per_m_k": 1.3, "at_high_temperature_w_per_m_k": 1.5}, "thermodynamics": {"method": "Our harmonic sums over the same r²SCAN+rVV10 modes of our DFT code, at constant volume.", "known_error": "They weren't checked against measurements. They leave out anharmonicity, expansion, the glass transition and the configurational entropy.", "heat_capacity_j_per_g_k": {"100 K": 0.187, "150 K": 0.314, "200 K": 0.425, "250 K": 0.515, "300 K": 0.586, "400 K": 0.684, "500 K": 0.745, "600 K": 0.784}, "vibrational_entropy_at_300_k_j_per_k_and_mole_of_atoms": 14.5, "zero_point_energy_mev_per_atom": 88.8}, "vibrations": {"method": "Our sums over the same harmonic r²SCAN+rVV10 modes and Allen–Feldman diffusivities of our DFT code, with the cells pooled. A participation ratio is 1 where all atoms share a mode's energy equally.", "known_error": "They weren't checked against measurements. In four cells of various glasses, VASP's wavenumbers agreed within about 5 cm⁻¹ (root mean square). So small a cell describes the lowest band poorly, and overstates a localised mode's participation ratio.", "columns": ["per cent of the modes", "their mean diffusivity in mm²/s", "per cent of the conductivity at 300 K", "their mean participation ratio at Γ", "per cent of the infrared intensity at Γ, by the Born charges of every cell"], "by_wavenumber_per_cm": {"0 to 100": [4.0, 0.803, 10.6, 0.17, 0.5], "100 to 200": [12.2, 0.557, 21.4, 0.36, 2.3], "200 to 300": [14.2, 0.515, 21.5, 0.46, 5.3], "300 to 400": [14.4, 0.474, 18.0, 0.46, 10.6], "400 to 500": [12.5, 0.41, 11.7, 0.44, 13.3], "500 to 600": [11.4, 0.351, 7.7, 0.39, 15.1], "600 to 700": [9.5, 0.299, 4.5, 0.34, 15.2], "700 to 800": [7.8, 0.258, 2.5, 0.25, 13.6], "800 to 900": [6.0, 0.224, 1.3, 0.17, 9.1], "900 to 1000": [4.7, 0.178, 0.6, 0.1, 7.1], "1000 to 1100": [2.1, 0.115, 0.1, 0.05, 4.5], "1100 to 1200": [1.0, 0.101, 0.0, 0.03, 2.9], "1200 to 1300": [0.1, 0.069, 0.0, 0.02, 0.4]}}, "dielectric_response": {"method": "Perturbation theory in r²SCAN+rVV10 by our DFT code, on a shifted 2×2×2 mesh, with the ions' part from the harmonic modes at Γ. One soft mode can dominate that part in a cell, so these are medians over every cell.", "known_error": "These weren't themselves checked against measurements. In 356 oxide cells both constants were a median 2% above those of a method in VASP, whose static constant erred by about 25% against measured oxides. That one was 1.6 to 1.8 times too high for five of nine films with much La or Zr, and only 0.4 to 0.6 of the four highest measured constants, those of Nb₂O₅, SrTa₂O₆, LaLuO₃ and a bismuth borate.", "electronic_dielectric_constant": 3.07, "static_dielectric_constant": 10.2, "mean_born_charges_e": {"Al": 2.85, "Hf": 4.54, "O": -1.94, "Si": 3.33, "Zr": 4.49}}, "run_times": ["r²SCAN+rVV10 relaxation, perturbation theory with a field and Allen–Feldman sums in our DFT code, 6 runs (99 atoms): 395 to 473 s each on 16 vCPUs (AMD EPYC)."]}